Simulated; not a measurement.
{"formula": "Fr2LiAsS4", "space_group": "Cmc2_1", "property": "electric field gradients and quadrupole couplings", "method": {"name": "r²SCAN+rVV10", "program": "dft", "known_error": "In our tests on 74 crystals, 83 quadrupole couplings of various elements lay typically 10% from the measured ones, and within 25% four times in five, though small ones can be far off."}, "notes": ["The gradients are for atoms at rest. Vzz is the tensor's principal value of largest size. A coupling is the size of eQVzz/h, for the isotope's tabulated quadrupole moment Q (Stone, IAEA, INDC(NDS)-0833, 2021). A site's number counts its element's sites in the structure's order.", "We haven't compared a gradient at Fr1 and Fr2 with measurement, so the known error doesn't cover it.", "The values leave out spin–orbit coupling.", "The remaining notes are on the crystal's structure and ground state.", "Nearly all the compounds of Fr from which the hull is built are copies of like elements' compounds, so a missing competing phase is likelier than usual.", "The gap in r²SCAN+rVV10 is typically 20 to 30% too narrow, by our tests."], "values": {"sites": {"Fr1": {"Vzz_1e21_V_per_m2": 22.2, "asymmetry": 0.02}, "Fr2": {"Vzz_1e21_V_per_m2": 15.6, "asymmetry": 0.28}, "Li": {"Vzz_1e21_V_per_m2": -0.029, "asymmetry": 0.21, "isotope": "7Li", "quadrupole_coupling_size_MHz": 0.028, "highest_NQR_line_MHz": 0.014}, "As": {"Vzz_1e21_V_per_m2": 0.69, "asymmetry": 0.31, "Vzz_axis": "at 75° to its shortest bond (to S)", "isotope": "75As", "quadrupole_coupling_size_MHz": 5.16, "highest_NQR_line_MHz": 2.62}, "S1": {"Vzz_1e21_V_per_m2": 21.6, "asymmetry": 0.07, "isotope": "33S", "quadrupole_coupling_size_MHz": 36.3, "highest_NQR_line_MHz": 18.2}, "S2": {"Vzz_1e21_V_per_m2": 21.6, "asymmetry": 0.06, "isotope": "33S", "quadrupole_coupling_size_MHz": 36.2, "highest_NQR_line_MHz": 18.1}, "S3": {"Vzz_1e21_V_per_m2": 21.7, "asymmetry": 0.1, "isotope": "33S", "quadrupole_coupling_size_MHz": 36.5, "highest_NQR_line_MHz": 18.3}}}, "structure": {"cell": {"a": 7.149, "b": 13.835, "c": 9.873}, "sites": [["Fr", "4a", 0, 0.0648, 0], ["Fr", "4a", 0, 0.3802, 0.1373], ["Li", "4a", 0, 0.2169, 0.43], ["As", "4a", 0, 0.3196, 0.7009], ["S", "4a", 0, 0.1641, 0.6692], ["S", "4a", 0, 0.3825, 0.4985], ["S", "8b", 0.2474, 0.3694, 0.8063]], "relaxed_in": "r²SCAN+rVV10", "starting_structure": "a guess, made by putting other elements into another crystal's structure, with its cell estimated from like compounds, by learned potentials and a fit to DFT's volumes"}, "ground_state": {"method": "r²SCAN+rVV10", "program": "dft", "energy_above_hull_meV_per_atom": 0, "magnetic_order": "none"}, "notes_on_the_results": {"notes": ["By Löwdin's projections, As's p orbital along the axis of Vzz holds 0.91 electrons, and the two across it 0.92 each on average. These counts move charge from anions to cations, so they compare only between sites with like neighbours, and to about 0.03 electron. In our tests an imbalance of under 0.2 electron followed the gradient poorly."]}, "run_times": {"this_property": ["r²SCAN+rVV10 single point with electric field gradients (16 atoms, 108 k-points): 48 s on 16 vCPUs (Intel Xeon).", "r²SCAN+rVV10 single point (16 atoms, 108 k-points): 43 s on 16 vCPUs (Intel Xeon).", "Together these used 24 vCPU-minutes."]}}